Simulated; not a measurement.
{"film": "amorphous InGaZnO₄ of low density (5.24 g/cm³)", "defect": "one added H", "series": "Added H atoms in amorphous InGaZnO₄ of low density (5.24 g/cm³), from site to site", "method": "Plane-wave PAW DFT in our DFT code, at the one k-point (¼, ¼, ¼) and at the film's own fixed lattice. r²SCAN found the structures, with the middle of a smooth cutoff at 330 eV in the searches and then at 540 eV. HSE06, DD-PBE0 and HISS are single points at those structures, at 510 eV. DD-PBE0 has 1/ε∞ = 0.307 of exact exchange, by the film's calculated ε∞, and HISS is a double range-separated hybrid. An even number of electrons was relaxed without spin, and then tested for a lower magnetic state in r²SCAN, but in the hybrids only at saddles with a narrow gap. \"HSE06, relaxed\" is no single point, but has each structure converged again in HSE06. At each charge DFT relaxed starting structures about the site, and for a full shell that stayed there a learned potential proposed more. The lowest form at the site was taken, which needn't be the lowest in the cell. Where hops were searched, it then settled, step by step, into any lower minimum that it reaches with its electrons kept, either over less than 0.2 eV or, if that minimum is no hop away, by a way no higher than its lowest hop. Values are for the settled form unless they say otherwise. H was searched throughout one sphere, of radius 3.5 Å about an O, so its forms lie at different places. At +1 it's a hydroxyl. At −1 it was searched as H⁻ on metal, and separately as a hydroxyl beside two electrons that metals trap within 4.2 Å of the H, and a level takes the lower of those in each method unless it says otherwise. That second search mostly began by drawing two metals together as the O between them made way. It had no learned potential, hops or settling, so how fast its form arises is unknown, and charge 0 wasn't started from it. A formation energy has the Fermi level at the conduction edge, counts O from ½O₂ and H from ½H₂ at rest, and has Kumagai and Oba's correction for a charge's images. A level (q/q′) is the Fermi level at which those charges tie. Levels are counted from the same method's conduction edge in the perfect cell, with its atoms at rest, so a negative one is in the gap and a positive one in the band. That edge is at Γ, from a 2×2×2 mesh. Electrons that spread over more than a quarter of the atoms are the band's, and give no value. Atoms' shares and charges, lengths and harmonic wavenumbers are r²SCAN's. A free energy adds the ideal gas and three modes for each atom that comes or goes, and no other change in the film's vibrations or edges. To see whether the glass itself had relaxed, each full shell's form was undone, with any missing O put back in the best of up to 25 holes. A form one hop away wasn't, and may include such a gain. It's the end of one of the lowest few hops, and others may end lower. In, Ga and Zn count as bonded to O within 2.65, 2.35 and 2.5 Å, and to H within 2.45, 2.2 and 2.25. A bond to O is broken or made if it passes that by 0.15 Å on both sides. Coordinates are in Å from the O, the vacant site, the H or the middle of two H.", "film's_making": "The film is modelled by 8 cubic, periodic and stoichiometric cells of 168 atoms, with no surface and no hydrogen of their own. A learned potential cooled each from a melt, at 10 K/ps from 1,900 to 700 K, in a swollen box that it then released, which left it less dense, with wider voids. r²SCAN relaxed the cells to zero pressure, though a cube keeps a shear stress of about 1 GPa, and aged them: it put a vacancy (neutral, and +2) or a proton at each O, or a hydride beside each metal atom, relaxed, undid that and relaxed again, and kept any form that was over 0.04 eV lower with no O–O or metal–metal bond. A wider search can still find lower ones. A sputtered or ALD film isn't made so, and its structure may differ.", "known_errors": "At 34 sites r²SCAN's search was repeated with twice the effort and another seed. Of their 60 forms, 49 kept their energy within 0.05 eV. Seven came out lower, by up to 0.4 eV (about 30% of r²SCAN's gap), and four higher, by up to 0.75. Forms in five compositions were relaxed again in cells eight times as large, in r²SCAN at the lower cutoff and with no new search. Some bare vacancies then gave their electrons to the band, and fell by 0.4 to 1.5 eV (30% of r²SCAN's gap or more), so the small cell can hold forms that a film wouldn't. They were all three neutral ones whose filled level lay within 0.3 eV of the conduction edge, three of 13 from there to 0.7, and seven of nine at +1 within 0.6, but none of 13 deeper forms. With electrons kept at the defect, 39 levels moved by 0.05 eV (root mean square; 4% of that gap), and 81 formation energies by 0.06, but 20 others, in which more than five atoms move over 0.5 Å, by 0.18 (15%). At the same structures, 16 r²SCAN levels differed in VASP by 0.04 eV, and 40 formation energies by 0.07 (root mean squares; 3 and 5% of the gap). From each method's conduction edge, 29 levels lay on average 0.57 eV higher in r²SCAN than in the RPA with G₀W₀'s edge, and 0.40 higher in HSE06 (19 and 14% of G₀W₀'s gap). DD-PBE0's and HISS's differed from the RPA's by 2 and 5% of it (root mean squares), though their gaps are 17% wider. Those tests were made before the hydroxyl was searched at −1. With about twice the starts its energy stayed within 0.05 eV at 17 of 24 sites, fell at six, by up to 0.3 eV (about 25% of r²SCAN's gap), and rose at one, by 0.4. A site then also starts from the whole cell's other minima, which lowered about one in eight, by a median of 0.3 eV and up to 1.2. Others may be missed by as much. In cells eight times as large, 20 forms with two electrons trapped beside one H were relaxed again too. Five of the nine whose filled level lay over r²SCAN's conduction edge or within 0.3 eV of it gave them to the band, but none of 11 deeper ones. With their electrons kept, their levels moved by 0.05 eV (root mean square; 3% of r²SCAN's gap). With the hydroxyl, 13 r²SCAN levels differed in VASP by 0.02 eV (2% of the gap), and 11 lay on average 0.57 eV over the RPA's, HSE06's 0.36 over, DD-PBE0's 0.04 under and HISS's 0.06 over (19, 12, 1 and 2% of G₀W₀'s gap). The correction for images puts its whole charge at the H, which by a model of two point charges lowers its level by about 0.02 eV.", "lab_check": "We found no measured thermodynamic level or formation energy of this defect in an amorphous film, so those and their trends with composition are unchecked. r²SCAN and HSE06 make H a shallow donor in crystalline ZnO, In₂O₃ and β-Ga₂O₃, as H or muonium is observed to be, while DD-PBE0 and HISS put its (+1/−1) level 0.3 eV under β-Ga₂O₃'s conduction edge. In dense amorphous InGaZnO₄ each method makes the lowest H⁺ stabler than the lowest H⁻ up to the conduction edge, in all eight cells, and in HSE06 no neutral atom was stable at any of 58 sites, as measured carriers and muons imply. A hydroxyl beside two trapped electrons, which was searched after that check, is stabler than the cell's lowest H⁺ at the edge in one of them in DD-PBE0 and HISS, and in none in r²SCAN or HSE06. With no bar set, H⁻'s filled level there (at the 50 or so sites where it stood out from the valence band) was on average 27% shallower in HSE06 than a measured state that grows with H but may be OH's, and 3 to 6% deeper in HISS and DD-PBE0. Five of hydrogen's harmonic wavenumbers in crystalline ZnO and In₂O₃ were 5.3% from measured ones in r²SCAN (root mean square, with the stretches' anharmonicity taken out), which just misses our bar of 5%. HSE06's gap of amorphous InGaZnO₄ is 21% under measured ones, and DD-PBE0's and HISS's are 8 to 9% over.", "cell": {"atoms": "In24 Ga24 Zn24 O96", "side_Å": 13.47, "film's_density_g/cm³": 5.24}, "site": "cell 3, site 144, an O that was chosen at random, apart from its cell's others", "cell's_gap_eV": {"r²SCAN": 1.25, "HSE06": 2.36, "DD-PBE0": 3.6, "HISS": 3.22, "HSE06, relaxed": 2.39}, "calculated_static_permittivity_in_the_correction": 10.0, "charges": [{"charge": "+1", "starting_structures": "53, of which 11 went to another place or bonding", "hydrogen_is": "a hydroxyl", "hydrogen": [{"nearest_O_Å": 1.005, "next_O_Å": 1.68, "between_those_O_Å": 2.68, "nearest_O's_metals": "Ga at 1.88 Å (4 O), Zn at 1.93 Å (4 O)", "Bader_charge_e": 0.64}], "from_the_chosen_site_Å": 3.39, "film's_change": {"furthest_move": "Zn by 1.44 Å", "move_over_0.5_Å": "3 Zn, 1 In and 2 O", "bonds_broken": "2 Zn–O", "bonds_made": "4 Zn–O"}, "atoms_within_3.5_Å_xyz": "H 0.00 0.00 0.00; O -0.35 -0.87 0.36; O 0.51 1.44 -0.68; Ga -0.60 -2.23 -0.91; Zn -0.21 -1.11 2.27; Zn -0.88 1.83 -2.05; In -0.10 3.02 0.64; O 0.68 -2.25 -2.16; O -0.46 0.25 -3.27; O -2.06 2.32 1.22; O 0.19 2.09 2.63; In 1.49 -0.61 -2.97", "H's_wavenumbers_cm⁻¹": [2928, 1256, 861], "formation_energy_eV": {"r²SCAN": -0.99, "HSE06": -0.84, "DD-PBE0": -0.36, "HISS": -0.53, "HSE06, relaxed": -0.76}, "of_which_the_images'_correction_in_r²SCAN_eV": 0.1}, {"charge": "0", "searched_without": "any start from the hydroxyl beside trapped electrons, which with one electron may be a form too, and the lowest", "starting_structures": "2, of which 1 trapped their charge elsewhere in the film and 1 gave electrons to the conduction band", "no_form": "r²SCAN found none here, and the hybrids weren't tried."}, {"charge": "−1", "searched_as": "H⁻ on metal", "starting_structures": "45, of which 5 went to another place or bonding", "hydrogen_is": "H on metal", "hydrogen": [{"nearest_O_Å": 2.835, "its_metals": "In at 1.73 Å (4 O)", "Bader_charge_e": -0.33}], "from_the_chosen_site_Å": 2.8, "film's_change": {"furthest_move": "O by 0.68 Å", "move_over_0.5_Å": "2 O", "bonds_broken": "1 In–O", "bonds_made": "1 In–O"}, "atoms_within_3.5_Å_xyz": "H 0.00 0.00 0.00; In 0.81 1.39 0.66; O 2.10 1.58 -1.07; O 1.30 -2.11 1.58; O -0.95 2.53 1.26; O 0.91 0.61 2.85; O 0.57 -0.92 -2.90; Ga 1.60 0.60 -2.62; O -2.88 -0.50 -1.69; Ga 0.15 -2.61 -2.30", "H's_wavenumbers_cm⁻¹": [1736, 558, 420], "highest_filled_Kohn–Sham_level_with_over_8%_on_H,_where_near_or_over_the_valence_edge_eV": {"HSE06": -2.51, "DD-PBE0": -3.7, "HISS": -3.28, "HSE06, relaxed": -2.52}, "formation_energy_eV": {"r²SCAN": 0.45, "HSE06": 0.34, "DD-PBE0": -0.15, "HISS": 0.07, "HSE06, relaxed": 0.31}, "of_which_the_images'_correction_in_r²SCAN_eV": 0.13, "a_lower_form_one_hop_away": {"hop": "from H on metal to a hydroxyl", "barrier_in_r²SCAN_eV": 0.45, "formation_energy_eV": {"r²SCAN": 0.24, "HSE06": 0.1, "DD-PBE0": -0.34, "HISS": 0.01, "HSE06, relaxed": 0.06}}, "to_add_for_a_free_energy_eV": {"for its H, against 0.05 bar of H₂": {"100 °C": 0.28}}}, {"charge": "−1", "searched_as": "a hydroxyl beside two trapped electrons", "starting_structures": "102, of which 15 gave electrons to the conduction band, 13 went to another place or bonding and 8 trapped their charge elsewhere in the film", "hydrogen_is": "a hydroxyl", "hydrogen": [{"nearest_O_Å": 0.984, "next_O_Å": 1.97, "between_those_O_Å": 2.78, "nearest_O's_metals": "Zn at 1.96 Å (3 O), Zn at 2.16 Å (5 O), In at 2.22 Å (3 O)", "Bader_charge_e": 0.62}], "trapped_electrons": {"in_a_bond_whose_level_is_mixed_with_r²SCAN's_highest_valence_state,_or_lies_under_it": "In with 3 O (and gains 0.62 e), In with 4 O (and gains 0.47 e)", "closest_of_those_metals": "In–In at 2.78 Å, against 3.11 in the perfect film"}, "from_the_chosen_site_Å": 2.63, "film's_change": {"furthest_move": "O by 1.63 Å", "move_over_0.5_Å": "2 O, 1 Zn and 1 In", "bonds_broken": "2 In–O"}, "atoms_within_3.5_Å_xyz": "H 0.00 0.00 0.00; O -0.13 -0.44 0.87; O -1.05 1.14 -1.22; Zn -2.06 -0.72 0.82; O 2.07 0.95 -1.15; Zn 0.51 1.03 2.33; In 1.36 -1.84 1.72; In 0.62 2.06 -2.16; O 2.34 0.03 2.05; O -1.49 1.86 2.02; O -2.81 -1.21 -0.81; In -1.70 2.77 0.00; Zn -2.58 0.32 -2.05", "H's_wavenumbers_cm⁻¹": [3411, 948, 796], "trapped_electrons'_Kohn–Sham_level_eV": {"HSE06": -2.09, "DD-PBE0": -3.22, "HISS": -2.71, "HSE06, relaxed": -2.18}, "formation_energy_eV": {"r²SCAN": -0.41, "HSE06": -0.74, "DD-PBE0": -1.27, "HISS": -1.06, "HSE06, relaxed": -0.77}, "of_which_the_images'_correction_in_r²SCAN_eV": 0.1, "to_add_for_a_free_energy_eV": {"for its H, against 0.05 bar of H₂": {"100 °C": 0.44}}, "relaxed_at_+1,_in_r²SCAN_at_the_lower_cutoff": {"over_the_form_given_at_+1_eV": 1.28, "film's_furthest_atom_from_its_first_place_Å": 1.06}}], "level_(+1/−1)_from_the_conduction_edge_eV": {"r²SCAN": 0.29, "HSE06": 0.05, "DD-PBE0": -0.46, "HISS": -0.26, "HSE06, relaxed": -0.01}, "that_level_with_each_form_at_−1_eV": {"searched as H⁻ on metal": {"r²SCAN": 0.72, "HSE06": 0.59, "DD-PBE0": 0.1, "HISS": 0.3, "HSE06, relaxed": 0.53}, "searched as a hydroxyl beside two trapped electrons": {"r²SCAN": 0.29, "HSE06": 0.05, "DD-PBE0": -0.46, "HISS": -0.26, "HSE06, relaxed": -0.01}}, "that_level_with_the_lower_forms_one_hop_away_eV": {"r²SCAN": 0.29, "HSE06": 0.05, "DD-PBE0": -0.46, "HISS": -0.26, "HSE06, relaxed": -0.01}, "stable_charge_at_the_conduction_edge,_before_any_hop": {"r²SCAN": "+1", "HSE06": "+1", "DD-PBE0": "−1", "HISS": "−1", "HSE06, relaxed": "−1"}, "those_methods_agree_on_it": false, "note_on_the_runs": "A run of rough relaxations has up to four, with the time of all and the steps of the longest.", "run_times": ["rough r²SCAN relaxations of a search, in our DFT code, 32 runs (168 to 169 atoms): 65 to 621 s each on 8 vCPUs (AMD EPYC, Intel Xeon).", "relaxations with a learned potential, and not DFT, 2 runs (169 atoms): 6 to 8 s each on one shared H100.", "r²SCAN relaxation and single point, in our DFT code, 5 runs (168 to 169 atoms): 243 to 450 s each on 8 vCPUs (AMD EPYC, Intel Xeon).", "single points in HSE06, DD-PBE0, HISS, with the search for lower states, in our DFT code, 3 runs (168 to 169 atoms): 42 to 52 s each on one H200.", "HSE06 relaxation and single point, in our DFT code, 2 runs (169 atoms): 30 to 47 s each on one H100.", "r²SCAN force constants by finite differences, in our DFT code, 3 runs (169 atoms): 275 to 736 s each on 8 vCPUs (AMD EPYC, Intel Xeon).", "HSE06 relaxation and single point, in our DFT code, 2 runs (168 to 169 atoms): 24 to 27 s each on one H200.", "the molecule H₂ in each method, in our DFT code (2 atoms): 47 s on one H200.", "rough r²SCAN relaxations of a search, in our DFT code, 28 runs (168 to 169 atoms): 188 to 3,665 s each on 4 vCPUs (AMD EPYC, Intel Xeon).", "single points in HSE06, DD-PBE0, HISS, with the search for lower states, in our DFT code (169 atoms): 42 s on one H100.", "single points in r²SCAN, HSE06, DD-PBE0, HISS, with the search for lower states, in our DFT code (168 atoms): 137 s on one H200.", "single points in HSE06, with the search for lower states, in our DFT code (168 atoms): 43 s on one H200."]}